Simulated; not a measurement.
{"formula": "HfSiO4", "space_group": "I4_1/amd", "property": "doping limits", "method": {"name": "r²SCAN supercells of the charged native defects, at one k-point, corrected for their size, and set against HSE06's band edges, with the energies of some that come near setting a limit from a larger supercell of 252 atoms", "program": "VASP 6.6.1, with our DFT code for the band edges and the permittivity, and pydefect 0.10.1 for the correction", "known_error": "Where two crystals' limits differed by 0.75 eV or more, the one with the lower value had reached the higher measured carrier density in 26 of 26 p-type pairs, mostly against three oxides, and 36 of 47 n-type ones, and in wide gaps the limits can be too hopeful by 0.7 eV or more."}, "notes": ["A limit is the Fermi level at which the first of these native defects costs nothing, and says nothing of whether a dopant dissolves or is shallow.", "The remaining notes are on the crystal's structure and ground state.", "The gap in r²SCAN is typically 20 to 30% too narrow, by our tests."], "structure": {"origin_choice": 2, "cell": {"a": 6.582, "c": 5.971}, "sites": [["Hf", "4a", 0, 0.75, 0.125], ["Si", "4b", 0, 0.25, 0.375], ["O", "16h", 0, 0.0654, 0.1949]], "relaxed_in": "r²SCAN", "starting_structure": "a measured one from the Crystallography Open Database"}, "values": {"host_band_gap_eV": 7.24, "p_type_limit_above_valence_band_eV": 0.9, "n_type_limit_below_conduction_band_eV": 0.98, "growth_for_these_limits": "the best for each doping"}, "ground_state": {"method": "r²SCAN", "program": "our DFT code", "energy_above_hull_meV_per_atom": 0, "magnetic_order": "none"}, "notes_on_the_results": {"notes": ["The limits are from vacancies of Hf, Si and O; the vacancy of a whole SiO₄ ion; interstitial Hf, Si and O; the antisites O on Hf, O on Si, Hf on O and Si on O. Net charges are in brackets, with any spin. With its electrons paired, each is taken at its usual charges, or, if it has none, at growing charges of both signs, up to one that is too great for it, and beyond 4 only as far as its ions' full charges lead. Unpaired electrons are tried where one of those states has a level for them. A listed state needn't be the defect's stable one anywhere in the gap, and at a high charge may include carriers that the host traps beside it. No molecular ion was calculated as an interstitial. The supercell has 96 atoms, and its images lie 11.1 Å apart. There, at one mean-value k-point, away from Γ, VASP relaxed 92 defect structures with PBEsol, and then, with r²SCAN, each defect's best at each charge that it held. A relaxation stops, often at its first step in the second functional, once it is predicted to gain under 4 meV more in the first or 8 meV in the second, and that gain is counted. One that runs out of steps may have up to 50 meV left. The size correction (after Kumagai and Oba) uses a static permittivity of 11.6.", "Aligned by the mean electrostatic potential, HSE06's valence-band top lies 0.81 eV below r²SCAN's, and its conduction-band bottom 0.50 eV above r²SCAN's, whose gap is 5.94 eV with the supercell's settings. These values leave out spin–orbit coupling, which hardly changes the ground state's gap. HSE06 can make a gap this wide too narrow, and both limits too hopeful. In our tests the limits were up to 0.7 eV too hopeful in main-group oxides and nitrides, and the gaps fell shortest in salts, while those of titanates and a tantalate were about right. The chemical potentials are bounded by the crystal's competing phases, calculated in our DFT code with r²SCAN at 0 K, and by O₂ at 1000 K and 1 bar, with free energies from CODATA and the NIST-JANAF tables. Any lower form of its own formula is ignored.", "With r²SCAN, VASP also relaxed the defects that come within 0.2 eV of setting a limit in a larger supercell, of 252 atoms whose images lie 14.5 Å apart, and corrected them likewise. That changed their energies by −0.21 eV for the SiO₄ vacancy (4+), +0.21 eV for interstitial Si (4+), +0.54 eV for the Si vacancy (4−) and +0.12 eV for the Hf vacancy (4−). The results include those changes, while the structures and the other defects' energies are the first cell's. The first cell alone gave a p-type limit of 0.85 eV and an n-type limit of 1.11 eV. In our tests, doubling the cell once more moved such defects' pinning levels by 0.03 eV on average, either way, and by 0.16 at most.", "p-type limit: 0.90 eV, counted from the valence-band top into the gap. With the Fermi level there, the SiO₄ vacancy (4+) costs nothing. This is in the growth that favours p-type doping most, with chemical potentials, counted from the elements at 0 K, of −9.44 eV for Hf, −6.86 eV for Si and −1.10 eV for O, in equilibrium with O₂ gas at 1000 K and 1 bar and solid SiO₂ from the Materials Project.", "In that growth, with the Fermi level at the valence-band top, the formation energies, in the order in which the donors would pin it, are −3.60 eV for the SiO₄ vacancy (4+), −2.63 eV for interstitial Si (4+), −0.86 eV for the O vacancy (2+), −1.64 eV for Si on O (6+), −0.87 eV for interstitial Hf (4+), −0.80 eV for Hf on O (6+), −0.39 eV for Si on O (5+, spin 1/2), 1.01 eV for Hf on O (5+, spin 1/2), 0.65 eV for the SiO₄ vacancy (3+, spin 1/2), 1.02 eV for Si on O (4+), 2.29 eV for interstitial Hf (3+, spin 1/2), 3.69 eV for Hf on O (4+), 3.28 eV for interstitial Si (3+, spin 1/2), 4.96 eV for Si on O (3+, spin 1/2), 2.01 eV for the O vacancy (+, spin 1/2), 6.28 eV for Hf on O (3+, spin 1/2), 6.52 eV for O on Si (2+), 8.12 eV for Si on O (2+), 10.05 eV for Hf on O (2+), 13.17 eV for O on Hf (2+), 7.40 eV for O on Si (+, spin 1/2), 11.66 eV for O on Hf (+, spin 3/2), 12.73 eV for Si on O (+, spin 1/2) and 14.81 eV for Hf on O (+, spin 1/2). Where a defect costs more at a greater charge, by these energies it never takes that charge with the Fermi level in the gap. Around the SiO₄ vacancy (4+), its 6 nearest Hf (at first 2.99 to 3.61 Å away) move about 0.15 Å outwards, and its 4 nearest Si (at first 3.61 Å away) move about 0.1 Å inwards, counted from where the ion's middle was.", "n-type limit: 0.98 eV, counted from the conduction-band bottom into the gap. With the Fermi level there, the Si vacancy (4−) costs nothing. This is in the growth that favours n-type doping most, with chemical potentials, counted from the elements at 0 K, of −2.10 eV for Hf, 0.00 eV for Si and −4.65 eV for O, in equilibrium with elemental Si and solid HfO₂ from the Materials Project.", "In that growth, with the Fermi level at the conduction-band bottom, the formation energies, in the order in which the acceptors would pin it, are −3.90 eV for the Si vacancy (4−), −3.70 eV for the Hf vacancy (4−), −2.88 eV for O on Si (6−), −0.88 eV for interstitial O (2−), −2.26 eV for O on Hf (6−), 0.41 eV for O on Hf (5−, spin 1/2), 0.59 eV for O on Si (5−, spin 1/2), 0.36 eV for the Si vacancy (3−, spin 1/2), 1.68 eV for O on Si (4−), 2.19 eV for Si on O (5−, spin 1/2), 1.35 eV for the Hf vacancy (3−, spin 1/2), 1.96 eV for Si on O (4−), 2.30 eV for Si on O (3−, spin 1/2), 3.25 eV for O on Hf (4−), 2.77 eV for Si on O (2−), 6.38 eV for Hf on O (4−), 5.38 eV for O on Si (3−, spin 1/2), 6.91 eV for Hf on O (3−, spin 1/2), 6.95 eV for O on Hf (3−, spin 1/2), 3.69 eV for interstitial O (−, spin 1/2), 7.54 eV for Hf on O (2−), 9.50 eV for O on Si (2−), 4.95 eV for Si on O (−, spin 1/2), 11.65 eV for O on Hf (2−), 8.31 eV for Hf on O (−, spin 1/2), 13.85 eV for O on Si (−, spin 1/2) and 17.10 eV for O on Hf (−, spin 1/2). Where a defect costs more at a greater charge, by these energies it never takes that charge with the Fermi level in the gap. Around the Si vacancy (4−), one Si atom nearby moves 1.8 Å, to lie between two empty sites, and then has 6 O at 1.81 Å.", "O on Hf (4+), O on Hf (3+), O on Si (4+) and O on Si (3+) are left out, since each doesn't hold that charge here, and takes electrons from the valence band or from distant atoms. Whether a defect holds a charge was tested only in PBEsol or r²SCAN, so a state that is left out might be held with the Fermi level between r²SCAN's band edge and HSE06's. One of the runs for each of O on Si (4+) and O on Hf (6−) gave no usable energy, so a cheaper form may have been missed. A hole or an electron in a wide orbital that is made of a band's own states is taken to move with that band's edge from r²SCAN to HSE06. The formation energies above include that change, which is 0.50 eV for interstitial Si (3+, spin 1/2) and 1.61 eV for O on Hf (2+)."]}, "run_times": {"this_property": ["Our DFT code, r²SCAN single point (12 atoms, 4×4×4 k-mesh): 4 s on 4 vCPUs (AMD EPYC 9R45).", "Our DFT code, HSE06 single point with band energies (12 atoms, 45 k-points, bands at 6 k-points): 41 s on 16 vCPUs (AMD EPYC).", "Our DFT code, r²SCAN single point with band energies (12 atoms, 192 k-points, bands at 4 k-points): 10 s on 4 vCPUs (AMD EPYC).", "Our DFT code, r²SCAN DFPT Γ-point phonons, permittivity and Born charges with their ground state (12 atoms, 4×4×4 k-mesh, further k-points of its own for the field's response): 31 s on 4 vCPUs (AMD EPYC 9R45).", "pydefect, finite-size charge corrections, 146 runs: 2 to 4 s each on 4 vCPUs, summing to 6.0 min.", "Its runs, timed or not, include those on the perfect crystal, and any on an element, but not those behind its hull of competing phases."]}}